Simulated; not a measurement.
{"formula": "SrLa7Mn8O24", "space_group": "Pm-3m", "property": "magnetic ground state among collinear orders", "method": {"name": "r²SCAN+U (U = 1.7 eV on Mn)", "program": "dft", "known_error": "On oxides and halides with a U in our tests, it told rightly whether a magnet has a net moment or is an antiferromagnet in 158 of 184, missed measured ordered moments by 0.3 μB on average, and gave an order to 10 of 11 that really have none. Its competing phases and elements may have used any of our builds. Put on one zero, their energies agreed within 0.13 meV per atom in nine of ten, but about one magnetic run in fifty ended in another state."}, "notes": ["The moments are spins alone, and a site's is that within a sphere whose radius is about 0.4 of its atom's shortest bond.", "The polarisation is averaged over about 0.1 eV."], "caution": "Some of these results are doubtful; see the notes after them.", "values": {"magnetic_order": "ferromagnetic", "kind_of_order_is_decided_in_this_method": false, "net_moment_μB_per_formula_unit": 31.0, "magnetisation_T": 0.76, "site_moments_μB": {"Mn": 3.36}, "spin_polarisation_at_fermi_level_percent": 100, "whole_band_gap_of_the_insulating_spin_eV": 3.82, "list_of_orders": [{"order": "parallel spins", "energy_meV_per_magnetic_atom": 0}, {"order": "spins opposed in 1/6 of the Mn–Mn pairs at 3.90 Å and 1/3 at 5.51 Å", "energy_meV_per_magnetic_atom": 57}, {"order": "spins opposed in 1/3 of the Mn–Mn pairs at 3.90 Å and half at 5.51 Å", "energy_meV_per_magnetic_atom": 114}, {"order": "spins opposed in 1/3 of the Mn–Mn pairs at 3.90 Å and 2/3 at 5.51 Å", "energy_meV_per_magnetic_atom": 134}, {"order": "spins opposed in all of the Mn–Mn pairs at 3.90 Å and none at 5.51 Å", "energy_meV_per_magnetic_atom": 552}]}, "structure": {"cell": {"a": 7.792}, "sites": [["Sr", "1a", 0, 0, 0], ["La", "1b", 0.5, 0.5, 0.5], ["La", "3c", 0, 0.5, 0.5], ["La", "3d", 0.5, 0, 0], ["Mn", "8g", 0.2499, 0.2499, 0.2499], ["O", "12i", 0, 0.2552, 0.2552], ["O", "12j", 0.5, 0.2512, 0.2512]], "relaxed_in": "r²SCAN+U (U = 1.7 eV on Mn)", "starting_structure": "a calculated one from the Open Quantum Materials Database"}, "ground_state": {"method": "r²SCAN+U", "program": "dft", "energy_above_hull_meV_per_atom": 27}, "notes_on_the_results": {"notes": ["By their coarse meshes of k-points, the list's energies can be several meV off.", "The search of magnetic orders also led to another form, with space group P4/mmm and 11.90 Å³ per atom, which is 9 meV per atom lower, and which the energy above the hull doesn't count. That form is ferromagnetic, with moments of up to 3.38 μB within atomic spheres.", "The magnetic order is undecided, since the lowest states are too close to rank with confidence. One of them has opposed spins and no net moment, and the values are for another. The pairs that O bridges at over 140° are Mn–O–Mn at 3.90 Å (177 to 179°).", "This is the lowest state, but for one that is told of below, found from 20 collinear starts. The list's distances and energies, per Mn, are from rougher runs with fewer k-points, on the structure relaxed from parallel spins. With the two compared states relaxed and with the full k-points, the best other state lies 1.3 meV per Mn higher. The best other state turns over less often than the simplest orders do, as with two layers up and two down, or unevenly, as with one spin in four. Against parallel spins, the lowest of the simplest lies at +64 meV per Mn with the full k-points. The list leaves out further states, from +120 up.", "The best other state, which lay at +57 meV per Mn in the rougher runs, has relaxed into a structure that differs from the ground state's by shifts of up to 0.30 Å. A start with parallel spins that is relaxed from there ends in another form, 9 meV per atom below the one whose results are given here. So the difference between the orders holds a change of structure, and isn't only a coupling of the spins.", "The Mn ions lie on a symmetry axis and, by a rough count from the net moment, may have their d level partly filled, and no run started from a Jahn–Teller distortion that alternates from ion to ion. So r²SCAN+U could have missed a gap that needs such a distortion, or an order of the orbitals or charges.", "The electrons with a U may settle in several states, and this is the lowest that a search found in this cell.", "It is a half-metal, with its gap in the minority spin.", "The crystal comes out as a metal with its U, which suits insulators: a U favours moments, and an order of charges or orbitals that would open a gap can be missed."]}}